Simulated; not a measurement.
{"formula": "CaAl3", "space_group": "Pmmn", "property": "plasma frequency and Fermi velocity", "method": {"name": "r²SCAN", "program": "The DFT code and BoltzTraP2 26.3.1", "known_error": "In our tests on 28 metals, its plasma frequencies missed the measured ones by 13% in the median and were mostly too high, most of all in the magnets Fe and FeSn, at 1.7 and 2.6 times the measured."}, "notes": ["BoltzTraP2 interpolated the bands from 3720 irreducible k-points. The sums over the Fermi surface are at 300 K, without spin–orbit coupling. The plasma frequency is Drude's, unscreened. All electrons are taken to have one mean free path λ, which isn't calculated. Correlations that make electrons heavier are left out."], "values": {"plasma_frequency_eV": 4.76, "rms_fermi_velocity_1e5_m_per_s": 7.24, "resistivity_times_mean_free_path_1e-16_ohm_m2": 17.0, "lowest_plasma_frequency_eV": 2.73, "highest_plasma_frequency_eV": 5.68, "resistivity_times_mean_free_path_along_best_axis_1e-16_ohm_m2": 13.1, "resistivity_times_mean_free_path_along_worst_axis_1e-16_ohm_m2": 39.8}, "structure": {"origin_choice": 2, "cell": {"a": 4.388, "b": 5.867, "c": 6.632}, "sites": [["Ca", "2a", 0.25, 0.25, 0.0837], ["Al", "2b", 0.25, 0.75, 0.2773], ["Al", "4e", 0.25, 0.508, 0.6307]], "relaxed_in": "r²SCAN", "starting_structure": "a calculated one from the Alexandria database"}, "ground_state": {"method": "r²SCAN", "program": "dft", "energy_above_hull_meV_per_atom": 56, "magnetic_order": "none"}, "notes_on_the_results": {"notes": ["The plasma frequency is 5.68 eV along b, 5.32 along a and 2.73 along c, with a root mean square of 4.76. On their own k-mesh, these sums have 0.35 states per eV and atom at the Fermi level.", "The resistivity times λ is 13.1 × 10⁻¹⁶ Ω m² along a, 13.4 along b and 39.8 along c, with a harmonic mean of 17.0.", "The remaining notes are on the crystal's structure and ground state.", "Another structure of this formula, one from Alexandria in space group P6_3/mmc, lies 44 meV per atom below the crystal."]}, "run_times": {"this_property": ["r²SCAN single point with band energies (8 atoms, 280 k-points, bands at 84 k-points): 8 s on 4 vCPUs (Intel Xeon).", "r²SCAN single point with band energies, 9 runs (8 atoms, 280 k-points): from 5 s (bands at 320 k-points) to 30 s (bands at 1,408 k-points) on 16 vCPUs, summing to 97 s.", "BoltzTraP2, band interpolation and Boltzmann transport, 4 runs (8 atoms, 5 bands): from 4 s (84 irreducible k-points) to 12 s (1,408 irreducible k-points) on 4 vCPUs (AMD EPYC), summing to 27 s.", "BoltzTraP2, band interpolation and Boltzmann transport (8 atoms, 5 bands, 3,720 irreducible k-points): 65 s on 32 vCPUs (AMD EPYC).", "Together these used 63 vCPU-minutes."]}}